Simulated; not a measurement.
{"formula": "Sr2PdAuSb2", "space_group": "P-6m2", "property": "optical response and colour of a metal", "method": {"name": "r²SCAN+rVV10", "program": "dft", "known_error": "In our tests on 21 metals, its reflectance near 633 nm missed the measured one by 4 percentage points in the median, but by 19 to 28 in copper, TiN and AuAl₂, and in an earlier test by 38 in VN."}, "notes": ["The spectrum is that of independent particles, without local fields or spin–orbit coupling. The free electrons' damping isn't calculated, but taken as 0.1 eV. The transitions between bands are smeared by 0.1 eV, and their lifetimes, which would smooth peaks and dips, are left out.", "A reflectance is a flat surface's at normal incidence, and the colour is that of its mirror reflection in daylight. They and ε are means over polarisations. The film is free-standing and has that mean ε, and the sunlight is AM1.5G. The sphere is far smaller than the wavelength, and a value for a range is a mean over photon energy.", "The lowest plasmon is taken as the first energy at which ε₁ rises through zero with an ε₂ under 2, or under 5 if that zero is sharp. The strongest peak of energy loss can lie far higher. Over 8 eV ε₁ often grazes zero, so the plasmon can be many eV wide, and another zero could have counted. Its energy hasn't been tested against measurement."], "values": {"unscreened_plasma_energy_of_free_electrons_eV": 3.58, "least_unscreened_plasma_energy_over_polarisations_eV": 0.32, "polarisation_of_plasmon_and_onset": "across c", "lowest_plasmon_eV": 12.14, "interband_onset_eV": 0.47, "reflectance_percent": {"450 nm": 39, "550 nm": 43, "633 nm": 39, "650 nm": 38}, "permittivity_at_633_nm": {"ε1": 7.2, "ε2": 12}, "interband_ε2": {"0.5 eV": 1.2, "0.75 eV": 17, "1 eV": 12, "1.25 eV": 7.4, "1.5 eV": 9.2, "2 eV": 12, "3 eV": 8.1, "5 eV": 5.6}, "colour_CIELAB": {"L*": 71, "a*": -6, "b*": 3, "C*": 7}, "sunlight_absorbed_by_an_opaque_piece_percent": 56, "daylight_through_a_10_nm_film_percent": 34, "width_of_hyperbolic_range_eV": 0.31, "absorption_of_a_small_sphere_in_water_um2_per_um3": {"400 to 700 nm": 18, "700 to 1350 nm": 8.7}, "mean_interband_ε2_from_800_to_2500_nm": 10}, "structure": {"cell": {"a": 4.593, "c": 8.999}, "sites": [["Sr", "2g", 0, 0, 0.2426], ["Pd", "1c", "1/3", "2/3", 0], ["Au", "1f", "2/3", "1/3", 0.5], ["Sb", "1d", "1/3", "2/3", 0.5], ["Sb", "1e", "2/3", "1/3", 0]], "relaxed_in": "r²SCAN+rVV10", "starting_structure": "a calculated one from the Open Quantum Materials Database"}, "ground_state": {"method": "r²SCAN+rVV10", "program": "dft", "energy_above_hull_meV_per_atom": 0, "magnetic_order": "none"}, "notes_on_the_results": {"notes": ["The free electrons' plasma energy is 3.58 eV (4.4 across c and 0.3 along c). The plasmon is given for light polarised across c, where the crystal conducts best. That polarisation's ε₁ first rises through zero at 1.48 eV, but with an ε₂ of 6.9 that is too damped to count as a plasmon. The lowest zero that is sharp, or has little loss, is the plasmon at 12.14 eV.", "Up to 8 eV, the mean ε₂ of the transitions between bands has local peaks of 20 at 0.8 eV and 13 at 2.3 eV. For light polarised across c, the ε₂ of the transitions between bands first reaches 1 at 0.47 eV. A clear window, in which it stays under 1 just above the plasmon, is looked for only where the plasmon lies under 5 eV.", "At 633 nm, by axis, ε is 6.9 + 14i across c and 7.8 + 7.4i along c. Depending on the polarisation, it reflects 42% across c and 32% along c, a contrast of 11 points by the unrounded values.", "Between 0.5 and 5 eV, a small sphere of it in water absorbs with its most prominent peak at 1.40 eV, where its cross-section for each volume is 15 μm² per μm³ and ε is −2.2 + 6.9i for the polarisation that absorbs most. By 5 eV that cross-section has risen further, to 60. The sphere's plasmon needs ε₁ near −3.5 and a small ε₂.", "From 0.3 eV, the lowest energy that is looked at, to 0.61 eV the crystal is hyperbolic: ε₁ is negative for one polarisation and positive for another, and in both larger in size than ε₂. The loss matters least at 0.43 eV, where ε is −75 + 23i across c and 11 + 0.38i along c. Its upper end is set by the negative ε₁, and just beyond it ε is −15 + 16i across c."]}, "run_times": {"this_property": ["r²SCAN+rVV10 single point with independent-particle optics (6 atoms, 500 k-points, 105 bands, k·p interpolation between the k-points): 77 s on 4 vCPUs (AMD EPYC)."]}}